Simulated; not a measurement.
{"formula": "Mg3Bi", "space_group": "I4/mmm", "property": "electric field gradients and quadrupole couplings", "method": {"name": "r²SCAN", "program": "dft", "known_error": "In our tests on 74 crystals, 83 quadrupole couplings of various elements lay typically 10% from the measured ones, and within 25% four times in five, though small ones can be far off."}, "notes": ["The gradients are for atoms at rest. Vzz is the tensor's principal value of largest size. A coupling is the size of eQVzz/h, for the isotope's tabulated quadrupole moment Q (Stone, IAEA, INDC(NDS)-0833, 2021, and for Bi arXiv:2503.19488). A site's number counts its element's sites in the structure's order. The gradients are calculated with harder PAW data than usual, which can change the gradients at elements other than Bi by about a tenth.", "Spin–orbit coupling is left out, which can move the gradients at and beside Bi. In our tests it moved some heavy elements' by next to nothing, and Bi's in Bi₂Se₃ by over half."], "caution": "Some of these results are doubtful; see the notes after them.", "structure": {"cell": {"a": 4.446, "c": 9.752}, "sites": [["Mg", "2a", 0, 0, 0], ["Mg", "4d", 0, 0.5, 0.25], ["Bi", "2b", 0, 0, 0.5]], "relaxed_in": "r²SCAN", "starting_structure": "a calculated one from the Alexandria database"}, "values": {"sites": {"Mg1": {"Vzz_1e21_V_per_m2": -0.94, "asymmetry": 0.0, "isotope": "25Mg", "quadrupole_coupling_size_MHz": 4.54, "highest_NQR_line_MHz": 1.36}, "Mg2": {"Vzz_1e21_V_per_m2": 0.46, "asymmetry": 0.0, "isotope": "25Mg", "quadrupole_coupling_size_MHz": 2.19, "highest_NQR_line_MHz": 0.658}, "Bi": {"Vzz_1e21_V_per_m2": 23.9, "asymmetry": 0.0, "Vzz_axis": "along c", "isotope": "209Bi", "quadrupole_coupling_size_MHz": 244, "highest_NQR_line_MHz": 40.6}}}, "ground_state": {"method": "r²SCAN", "program": "dft", "energy_above_hull_meV_per_atom": 116, "magnetic_order": "none"}, "notes_on_the_results": {"notes": ["By Löwdin's projections, Bi's p orbital along the axis of Vzz holds 1.46 electrons, and the two across it 1.54 each on average. These counts move charge from anions to cations, so they compare only between sites with like neighbours, and to about 0.03 electron. In our tests an imbalance of under 0.2 electron followed the gradient poorly.", "At Mg1 and Mg2, a coarser mesh of k-points may change the gradient by up to a quarter, or by 0.04 × 10²¹ V/m² where it is small.", "The remaining notes are on the crystal's structure and ground state.", "Another structure of this formula, one from the Materials Project in space group Pm-3m, lies 23 meV per atom below the crystal."]}, "run_times": {"this_property": ["r²SCAN single point with electric field gradients (4 atoms, 10,800 k-points, 800 eV cutoff): 14 s on 16 vCPUs (AMD EPYC).", "r²SCAN single point with electric field gradients (4 atoms, 3,888 k-points, 800 eV cutoff): 20 s on 4 vCPUs (AMD EPYC).", "r²SCAN single point (4 atoms, 2,304 k-points): 23 s on 4 vCPUs (Intel Xeon).", "Together these used 6.6 vCPU-minutes."]}}